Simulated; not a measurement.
{"series": "recombinative desorption, as the face changes (reaction: CH₃* + H* → CH₄(g); crystal: InP; cover of the other sites: none)", "what_changes": "the face", "about": "These values are gathered from the members' own records, and the series may have further members that aren't given here. A pair of members is compared in the methods that have both. The methods disagree on it if two put it in opposite orders, each by more than any stated margin, and it's otherwise too close to tell if one is within that margin. Signs are counted likewise. A percentage is null where the mean size is within the margin. Agreement between methods doesn't show that they're right.", "quantities": [{"quantity": "the barrier from the lowest earlier minimum on the surface to the saddle, in eV", "methods_and_checks": ["Plane-wave PAW DFT on slabs in the DFT code, with no zero-point terms. A learned potential proposed the structures, r²SCAN+rVV10 converged them, and any other method is a single point on those. This sort of step missed our check against measurements. Against 6 measured barriers to the desorption of H₂ from Si, Ge and diamond, and of HCl and HBr from Ge, with zero-point terms added and the lowest of our mechanisms for each, r²SCAN+rVV10 was off by 0.33 eV on average (15% of their mean size), and too high in 4. On the same structures the error was 0.34 eV (15%) in HSE06-D3(BJ), 0.43 eV (19%) in rev-vdW-DF2, 0.49 eV (21%) in RPBE. Of 8 differences over 0.3 eV between those cases, r²SCAN+rVV10 had the right sign in 8, and was off by 0.63 eV (39%) on average. Most of the references rest on desorption peaks with an assumed prefactor, and are uncertain by about 15%. The largest misses, on diamond, are each for one mechanism. RPBE has no dispersion term, so can put a state that dispersion binds, as it does a large adsorbed molecule, far too high. The methods' agreement is therefore also counted without it."], "members": [{"member": "(001)-2×4 with mixed dimers, at the two atoms of one dimer (In–CH₃ and P–H)", "r²SCAN+rVV10": 1.54, "HSE06-D3(BJ)": 1.62, "rev-vdW-DF2": 1.51, "RPBE": 1.57, "ωB97M-V": 1.84}, {"member": "(110), at two bonded surface atoms (In–CH₃ and P–H)", "note": "Its own record lists a doubt.", "r²SCAN+rVV10": 1.76, "HSE06-D3(BJ)": 1.86, "rev-vdW-DF2": 1.71, "RPBE": 1.75, "ωB97M-V": 2.06}, {"member": "(111)A-2×2, at two bonded surface atoms (In–CH₃ and P–H)", "note": "Its own record lists a doubt.", "r²SCAN+rVV10": 1.7, "HSE06-D3(BJ)": 1.78, "rev-vdW-DF2": 1.61, "RPBE": 1.73, "ωB97M-V": 1.98}], "agreement": {"margin": 0.03, "all methods but RPBE": {"on_each_member's_sign": {"agree": 3, "disagree": 0}, "on_each_pair's_order": {"agree": 3, "disagree": 0}}, "all methods": {"on_each_member's_sign": {"agree": 3, "disagree": 0}, "on_each_pair's_order": {"agree": 2, "disagree": 0, "too_close_to_tell": 1}}, "HSE06-D3(BJ) against r²SCAN+rVV10": {"on_each_member's_sign": {"agree": 3, "disagree": 0}, "on_each_pair's_order": {"agree": 3, "disagree": 0}, "mean_difference": 0.0867, "mean_absolute_difference_as_percent_of_the_mean_size": 5.2, "mean_absolute_difference_in_changes_between_members_as_percent_of_their_mean_size": 9.1}, "rev-vdW-DF2 against r²SCAN+rVV10": {"on_each_member's_sign": {"agree": 3, "disagree": 0}, "on_each_pair's_order": {"agree": 3, "disagree": 0}, "mean_difference": -0.0567, "mean_absolute_difference_as_percent_of_the_mean_size": 3.4, "mean_absolute_difference_in_changes_between_members_as_percent_of_their_mean_size": 27.3}, "ωB97M-V against r²SCAN+rVV10": {"on_each_member's_sign": {"agree": 3, "disagree": 0}, "on_each_pair's_order": {"agree": 3, "disagree": 0}, "mean_difference": 0.293, "mean_absolute_difference_as_percent_of_the_mean_size": 17.6, "mean_absolute_difference_in_changes_between_members_as_percent_of_their_mean_size": 9.1}, "RPBE against r²SCAN+rVV10": {"on_each_member's_sign": {"agree": 3, "disagree": 0}, "on_each_pair's_order": {"agree": 2, "disagree": 0, "too_close_to_tell": 1}, "mean_difference": 0.0167, "mean_absolute_difference_as_percent_of_the_mean_size": 1.4, "mean_absolute_difference_in_changes_between_members_as_percent_of_their_mean_size": 18.2}}}, {"quantity": "the largest rise on the whole way from the reactants to the products, any desorption included, in eV", "methods_and_checks": ["Plane-wave PAW DFT on slabs in the DFT code, with no zero-point terms. A learned potential proposed the structures, r²SCAN+rVV10 converged them, and any other method is a single point on those. This sort of step missed our check against measurements. Against 6 measured barriers to the desorption of H₂ from Si, Ge and diamond, and of HCl and HBr from Ge, with zero-point terms added and the lowest of our mechanisms for each, r²SCAN+rVV10 was off by 0.33 eV on average (15% of their mean size), and too high in 4. On the same structures the error was 0.34 eV (15%) in HSE06-D3(BJ), 0.43 eV (19%) in rev-vdW-DF2, 0.49 eV (21%) in RPBE. Of 8 differences over 0.3 eV between those cases, r²SCAN+rVV10 had the right sign in 8, and was off by 0.63 eV (39%) on average. Most of the references rest on desorption peaks with an assumed prefactor, and are uncertain by about 15%. The largest misses, on diamond, are each for one mechanism. RPBE has no dispersion term, so can put a state that dispersion binds, as it does a large adsorbed molecule, far too high. The methods' agreement is therefore also counted without it."], "members": [{"member": "(001)-2×4 with mixed dimers, at the two atoms of one dimer (In–CH₃ and P–H)", "r²SCAN+rVV10": 1.54, "HSE06-D3(BJ)": 1.62, "rev-vdW-DF2": 1.51, "RPBE": 1.57, "ωB97M-V": 1.84}, {"member": "(110), at two bonded surface atoms (In–CH₃ and P–H)", "note": "Its own record lists a doubt.", "r²SCAN+rVV10": 1.76, "HSE06-D3(BJ)": 1.86, "rev-vdW-DF2": 1.71, "RPBE": 1.75, "ωB97M-V": 2.06}, {"member": "(111)A-2×2, at two bonded surface atoms (In–CH₃ and P–H)", "note": "Its own record lists a doubt.", "r²SCAN+rVV10": 1.7, "HSE06-D3(BJ)": 1.78, "rev-vdW-DF2": 1.61, "RPBE": 1.73, "ωB97M-V": 1.98}], "agreement": {"margin": 0.03, "all methods but RPBE": {"on_each_member's_sign": {"agree": 3, "disagree": 0}, "on_each_pair's_order": {"agree": 3, "disagree": 0}}, "all methods": {"on_each_member's_sign": {"agree": 3, "disagree": 0}, "on_each_pair's_order": {"agree": 2, "disagree": 0, "too_close_to_tell": 1}}, "HSE06-D3(BJ) against r²SCAN+rVV10": {"on_each_member's_sign": {"agree": 3, "disagree": 0}, "on_each_pair's_order": {"agree": 3, "disagree": 0}, "mean_difference": 0.0867, "mean_absolute_difference_as_percent_of_the_mean_size": 5.2, "mean_absolute_difference_in_changes_between_members_as_percent_of_their_mean_size": 9.1}, "rev-vdW-DF2 against r²SCAN+rVV10": {"on_each_member's_sign": {"agree": 3, "disagree": 0}, "on_each_pair's_order": {"agree": 3, "disagree": 0}, "mean_difference": -0.0567, "mean_absolute_difference_as_percent_of_the_mean_size": 3.4, "mean_absolute_difference_in_changes_between_members_as_percent_of_their_mean_size": 27.3}, "ωB97M-V against r²SCAN+rVV10": {"on_each_member's_sign": {"agree": 3, "disagree": 0}, "on_each_pair's_order": {"agree": 3, "disagree": 0}, "mean_difference": 0.293, "mean_absolute_difference_as_percent_of_the_mean_size": 17.6, "mean_absolute_difference_in_changes_between_members_as_percent_of_their_mean_size": 9.1}, "RPBE against r²SCAN+rVV10": {"on_each_member's_sign": {"agree": 3, "disagree": 0}, "on_each_pair's_order": {"agree": 2, "disagree": 0, "too_close_to_tell": 1}, "mean_difference": 0.0167, "mean_absolute_difference_as_percent_of_the_mean_size": 1.4, "mean_absolute_difference_in_changes_between_members_as_percent_of_their_mean_size": 18.2}}}, {"quantity": "the reaction energy, in eV", "methods_and_checks": ["Plane-wave PAW DFT on slabs in the DFT code, with no zero-point terms. A learned potential proposed the structures, r²SCAN+rVV10 converged them, and any other method is a single point on those. This sort of step missed our check against measurements. Against 6 measured barriers to the desorption of H₂ from Si, Ge and diamond, and of HCl and HBr from Ge, with zero-point terms added and the lowest of our mechanisms for each, r²SCAN+rVV10 was off by 0.33 eV on average (15% of their mean size), and too high in 4. On the same structures the error was 0.34 eV (15%) in HSE06-D3(BJ), 0.43 eV (19%) in rev-vdW-DF2, 0.49 eV (21%) in RPBE. Of 8 differences over 0.3 eV between those cases, r²SCAN+rVV10 had the right sign in 8, and was off by 0.63 eV (39%) on average. Most of the references rest on desorption peaks with an assumed prefactor, and are uncertain by about 15%. The largest misses, on diamond, are each for one mechanism. RPBE has no dispersion term, so can put a state that dispersion binds, as it does a large adsorbed molecule, far too high. The methods' agreement is therefore also counted without it."], "members": [{"member": "(001)-2×4 with mixed dimers, at the two atoms of one dimer (In–CH₃ and P–H)", "r²SCAN+rVV10": -0.11, "HSE06-D3(BJ)": -0.08, "rev-vdW-DF2": -0.21, "RPBE": -0.41, "ωB97M-V": -0.03}, {"member": "(110), at two bonded surface atoms (In–CH₃ and P–H)", "note": "Its own record lists a doubt.", "r²SCAN+rVV10": -0.09, "HSE06-D3(BJ)": -0.02, "rev-vdW-DF2": -0.16, "RPBE": -0.51, "ωB97M-V": -0.01}, {"member": "(111)A-2×2, at two bonded surface atoms (In–CH₃ and P–H)", "note": "Its own record lists a doubt.", "r²SCAN+rVV10": -0.29, "HSE06-D3(BJ)": -0.25, "rev-vdW-DF2": -0.42, "RPBE": -0.63, "ωB97M-V": -0.25}], "agreement": {"margin": 0.03, "all methods but RPBE": {"on_each_member's_sign": {"agree": 1, "disagree": 0, "too_close_to_tell": 2}, "on_each_pair's_order": {"agree": 2, "disagree": 0, "too_close_to_tell": 1}}, "all methods": {"on_each_member's_sign": {"agree": 1, "disagree": 0, "too_close_to_tell": 2}, "on_each_pair's_order": {"agree": 2, "disagree": 1}}, "HSE06-D3(BJ) against r²SCAN+rVV10": {"on_each_member's_sign": {"agree": 2, "disagree": 0, "too_close_to_tell": 1}, "on_each_pair's_order": {"agree": 2, "disagree": 0, "too_close_to_tell": 1}, "mean_difference": 0.0467, "mean_absolute_difference_as_percent_of_the_mean_size": 28.6, "mean_absolute_difference_in_changes_between_members_as_percent_of_their_mean_size": 20.0}, "rev-vdW-DF2 against r²SCAN+rVV10": {"on_each_member's_sign": {"agree": 3, "disagree": 0}, "on_each_pair's_order": {"agree": 2, "disagree": 0, "too_close_to_tell": 1}, "mean_difference": -0.1, "mean_absolute_difference_as_percent_of_the_mean_size": 61.2, "mean_absolute_difference_in_changes_between_members_as_percent_of_their_mean_size": 30.0}, "ωB97M-V against r²SCAN+rVV10": {"on_each_member's_sign": {"agree": 1, "disagree": 0, "too_close_to_tell": 2}, "on_each_pair's_order": {"agree": 2, "disagree": 0, "too_close_to_tell": 1}, "mean_difference": 0.0667, "mean_absolute_difference_as_percent_of_the_mean_size": 40.8, "mean_absolute_difference_in_changes_between_members_as_percent_of_their_mean_size": 20.0}, "RPBE against r²SCAN+rVV10": {"on_each_member's_sign": {"agree": 3, "disagree": 0}, "on_each_pair's_order": {"agree": 2, "disagree": 0, "too_close_to_tell": 1}, "mean_difference": -0.353, "mean_absolute_difference_as_percent_of_the_mean_size": 216.3, "mean_absolute_difference_in_changes_between_members_as_percent_of_their_mean_size": 60.0}}}]}